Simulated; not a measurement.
{"formula": "Na3PtSb2", "space_group": "Immm", "property": "Mössbauer parameters", "of": {"nucleus": "121Sb"}, "method": {"name": "r²SCAN+rVV10", "program": "dft", "known_error": "In our tests its isomer shifts missed 16 measured ones by 0.5 mm/s on average, and its quadrupole couplings missed 83 measured ones of various elements, three of them Sb's, by 10% in the median."}, "notes": ["The parameters are for atoms at rest. Velocities are for the γ ray of 37.13 keV. The coupling is eQVzz, for the ground level's tabulated quadrupole moment Q of −543 mb (Stone, IAEA, INDC(NDS)-0833, 2021).", "The isomer shift is against InSb, from the density at the nucleus by a straight line that is fitted to the measured shifts of 16 sites. In our tests that line put InSb itself at +0.47 mm/s, and not at zero. How well it ranks similar crystals hasn't been tested.", "Spin–orbit coupling is left out, which can move the gradients at and beside Pt and Sb. In our tests it moved some heavy elements' by next to nothing, and Bi's in Bi₂Se₃ by over half."], "values": {"sites": {"Sb": {"isomer_shift_mm_per_s": 0.26, "quadrupole_coupling_mm_per_s": -13.38, "Vzz_1e21_V_per_m2": 30.5, "asymmetry": 0.37, "Vzz_axis": "along a"}}}, "structure": {"cell": {"a": 3.627, "b": 5.05, "c": 16.244}, "sites": [["Na", "2a", 0, 0, 0], ["Na", "4j", 0.5, 0, 0.1816], ["Pt", "2c", 0.5, 0.5, 0], ["Sb", "4j", 0.5, 0, 0.3792]], "relaxed_in": "r²SCAN+rVV10", "starting_structure": "a calculated one from the Alexandria database"}, "ground_state": {"method": "r²SCAN+rVV10", "program": "dft", "energy_above_hull_meV_per_atom": 31, "magnetic_order": "none"}, "notes_on_the_results": {"notes": ["By Löwdin's projections, Sb's valence shell holds 1.73 s and 4.00 p electrons, of which the p orbital along the axis of Vzz holds 1.07 electrons, and the two across it 1.47 each on average. These counts move charge from anions to cations, so they compare only between sites with like neighbours, and to about 0.03 electron. In our tests such counts followed large changes of a gradient, but not always those of about 10%. In a few test crystals an s electron was worth about −19 mm/s of shift, and a p electron +1."]}, "run_times": {"this_property": ["r²SCAN+rVV10 single point with electric field gradients, 2 runs (6 atoms): 11 s (1,280 k-points) and 27 s (3,072 k-points) on 16 vCPUs (Intel Xeon).", "r²SCAN+rVV10 single point (6 atoms, 560 k-points): 37 s on 4 vCPUs (Intel Xeon).", "Together these used 13 vCPU-minutes."]}}